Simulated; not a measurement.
{"formula": "Rh2MnAl", "space_group": "Fm-3m", "property": "phonon spectrum", "method": {"name": "harmonic phonons by finite displacements in r²SCAN", "program": "The DFT code for the forces and phonopy 4.13 for the interpolation, with our own scripts for the force constants and sums", "known_error": "In our tests on crystals that r²SCAN makes magnetic metals, the highest optical frequency at Γ, without any longitudinal shift, was typically 4% from the measured one and at worst 19% (12 crystals), but it gave a stable ferromagnet (hcp Co) a large imaginary mode in two programs."}, "notes": ["The force constants are from frozen waves at 8 distinct wavevectors, on a superlattice that is at least 12 Å across.", "Its magnetic state has less symmetry than its space group, as has any distortion that comes with it, which can split modes, and where it makes two kinds of one named point, the softer is listed.", "The electrons are smeared by 0.15 eV, which weakens any anomaly that comes from the Fermi surface.", "The sums over the modes are given whether or not the crystal survives to each temperature, and leave out anharmonicity, thermal expansion, the electrons' part and the spins' part.", "The k-points can move a metal's low modes far: in our tests a denser mesh raised one by half in one metal, and made a large imaginary one real in another.", "An instability that the Fermi surface causes between the calculated wavevectors could be missed, as could a weak one to a uniform strain.", "The Debye temperature is that of a Debye spectrum with the same mean frequency, and can lie far from the usual one, which rests on the sound waves.", "The dispersion's lines are in the reciprocal axes of the conventional cell, and run from Γ up to the wave that doubles the primitive cell. A point with * is interpolated, which is least sure for the lowest branches, and can make a real mode imaginary. The moments make some equivalent directions unlike. Each line is only one of those, and its indices don't say which.", "The remaining notes are on the crystal's structure and ground state.", "r²SCAN can give a metal moments that are too large, or that the real one lacks, and can choose the wrong order."], "values": {"has_imaginary_modes": false, "highest_frequency_cm-1": 339, "optical_frequencies_at_gamma_cm-1": [193, 193, 198, 247, 247, 253, 294, 303, 303], "frequencies_at_zone_boundary_cm-1": {"L": [121, 122, 141, 148, 162, 170, 249, 249, 256, 289, 298, 306], "X": [127, 131, 146, 147, 153, 188, 213, 239, 240, 307, 312, 339]}, "dispersion_cm-1": {"(ζ, 0, 0)": {"ζ = 0": [0, 0, 0, 193, 193, 198, 247, 247, 253, 294, 303, 303], "ζ = 1/4*": [50, 50, 76, 184, 185, 191, 248, 249, 254, 295, 304, 304], "ζ = 1/2": [95, 96, 137, 162, 165, 177, 241, 246, 250, 300, 306, 314], "ζ = 3/4*": [128, 128, 142, 145, 161, 175, 223, 242, 244, 305, 310, 332], "ζ = 1": [127, 131, 146, 147, 153, 188, 213, 239, 240, 307, 312, 339]}, "(ζ, ζ, 0)": {"ζ = 0": [0, 0, 0, 193, 193, 198, 247, 247, 253, 294, 303, 303], "ζ = 1/4*": [48, 68, 110, 175, 181, 186, 248, 249, 256, 296, 301, 304], "ζ = 1/2": [89, 118, 147, 157, 169, 171, 241, 247, 257, 300, 302, 310], "ζ = 3/4*": [117, 146, 148, 153, 155, 169, 223, 242, 251, 305, 306, 326], "ζ = 1": [127, 131, 146, 147, 153, 188, 213, 239, 240, 307, 312, 339]}, "(ζ, ζ, ζ)": {"ζ = 0": [0, 0, 0, 193, 193, 198, 247, 247, 253, 294, 303, 303], "ζ = 1/8*": [35, 39, 74, 184, 189, 193, 247, 250, 254, 294, 303, 304], "ζ = 1/4*": [70, 74, 130, 166, 176, 181, 248, 253, 255, 292, 301, 307], "ζ = 3/8*": [102, 104, 158, 158, 161, 164, 249, 251, 256, 291, 299, 307], "ζ = 1/2": [121, 122, 141, 148, 162, 170, 249, 249, 256, 289, 298, 306]}}, "density_of_states": {"bin_width_cm-1": 20, "percent_of_modes": [0, 0, 1, 1, 2, 5, 8, 18, 13, 2, 1, 6, 18, 0, 7, 16, 2]}, "mean_frequency_cm-1": 209, "mean_frequency_by_element_cm-1": {"Rh": 163, "Mn": 226, "Al": 285}, "debye_temperature_of_the_mean_frequency_K": 401, "widest_gap_cm-1": 27, "branch_groups": [{"branches": 6, "range_cm-1": [0, 198], "kinetic_energy_percent": {"Rh": 86, "Mn": 11}}, {"branches": 3, "range_cm-1": [213, 262], "kinetic_energy_percent": {"Mn": 70, "Rh": 19, "Al": 11}}, {"branches": 3, "range_cm-1": [289, 339], "kinetic_energy_percent": {"Al": 81, "Rh": 10}}], "zero_point_energy_meV_per_atom": 38.9, "vibrational_free_energy_meV_per_atom": {"50 K": 39, "100 K": 37, "200 K": 23, "298 K": -1, "600 K": -116, "1000 K": -328}, "vibrational_entropy_J_per_K_mol_atoms": {"50 K": 1.5, "100 K": 7.2, "200 K": 18.9, "298 K": 27.6, "600 K": 44.2, "1000 K": 56.8}, "isochoric_heat_capacity_J_per_K_mol_atoms": {"50 K": 4.2, "100 K": 12.8, "200 K": 20.5, "298 K": 22.7, "600 K": 24.4, "1000 K": 24.7}, "isochoric_specific_heat_at_298_K_J_per_g_K": 0.316, "mean_on_site_force_constant_N_per_m": {"Rh": 176, "Mn": 175, "Al": 133}, "rms_displacement_along_one_axis_at_298_K_Å": {"Rh": 0.063, "Mn": 0.065, "Al": 0.071}, "rms_displacement_along_one_axis_at_0_K_Å": {"Rh": 0.033, "Mn": 0.039, "Al": 0.048}}, "structure": {"cell": {"a": 6.013}, "sites": [["Rh", "8c", 0.25, 0.25, 0.25], ["Mn", "4a", 0, 0, 0], ["Al", "4b", 0.5, 0.5, 0.5]], "relaxed_in": "r²SCAN", "starting_structure": "a calculated one from the Materials Project"}, "ground_state": {"method": "r²SCAN", "program": "dft", "energy_above_hull_meV_per_atom": 0, "magnetic_order": "antiferromagnetic"}, "notes_on_the_results": {"notes": ["The zone's boundary is listed only where a wave doubles the cell. The softest mode there has 74% of its kinetic energy on Rh and 26% on Mn, and moves the atoms mostly across the wavevector. Mn moves furthest.", "The forces are those of its calculated antiferromagnetic order at 0 K."]}, "run_times": {"this_property": ["r²SCAN single point, 34 runs (spin-polarised): from 14 s (8 atoms, 1,600 k-points) to 4.5 min (32 atoms, 400 k-points) on 16 vCPUs (AMD EPYC), summing to 79 min.", "phonopy, phonon spectrum and thermal properties from given force constants (4 atoms): 2 s on 4 vCPUs (AMD EPYC).", "phonopy, phonon density of states from given force constants (4 atoms): 1 s on 4 vCPUs (AMD EPYC).", "phonopy, phonon dispersion from given force constants (4 atoms): 1 s on 4 vCPUs (AMD EPYC).", "Together these used 21 vCPU-hours."]}}